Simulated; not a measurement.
{"fragment": "C2", "formula": "C2", "covered_by": "CHC*, 3 in the cell, or 3.0 a nm²", "face": "Rh(111)", "about": "Part of a network of reactions for the thermal atomic layer deposition of Rh on itself. The slab was cut from the crystal at rev-vdW-DF2's lattice (a = 3.811 Å), and is 6.6 Å thick, with its lowest 50% of atoms held. In rev-vdW-DF2's tests of this slab with Cl, CO and an adatom, a finer k-mesh than the energies' moved an energy of adsorption by up to 0.01 eV (0.6%), a wider cell (where the site was the same) by 0.04 eV (2.1%), and more held layers by 0.06 eV (3.0%), where the percentages are of those energies' mean size. The clean slab has no moment in rev-vdW-DF2, but r²SCAN+rVV10 has a magnetic state that is 3 meV an atom lower, which isn't used.", "method": "Plane-wave PAW DFT in our DFT code. rev-vdW-DF2 made the structures and vibrations, from starts that learned potentials proposed, and r²SCAN+rVV10, optB88-vdW and RPBE are single points on those structures. optB88-vdW is close kin to rev-vdW-DF2, so their agreement shows little. RPBE has no dispersion, so it binds large fragments too weakly, to the slab and to each other. A star marks what is adsorbed. Energies are electronic, with no zero-point energy unless they say so. PET-MAD ran with D3 dispersion. The slab is Rh64, with its lowest 32 atoms held, in a cell of 1.01 nm² by 22.5 Å, with a dipole correction. Its k-mesh is 2×2 shifted for structures and 3×3 shifted for energies, which are extrapolated from a Gaussian smearing of 0.2 eV. Each energy had a search for lower electronic states. rev-vdW-DF2's also tested for a magnet, and the other methods have spin only where it found one. In a bond or a structure the slab's atoms are marked (s) and the layer's (l), and z is from the slab's highest atom under the layer alone. Atoms count as bonded within 1.22 times the sum of their covalent radii plus 0.1 Å, and hollows of different stacking aren't told apart. Wavenumbers are with the slab held still, so by the reduced mass the stretch of a bond to one of its atoms is too low, by up to about half where that atom is much the lighter. The layer is held still too, so the stretch of a heavy atom's bond to one of its light atoms can be several times too low. The layer's copies are spectators, and whatever the equation names is added to them. Every structure has that same count, which stay whole on the slab but are arranged anew, and its energy is taken against the layer alone, as its own search arranged it, which needn't be the lowest way. What is added can squeeze the spectators into the rest of a small cell, which can cost more than on a wide face at this coverage. Only a metal atom that is added, bare or in a complex, may bond to spectators, and not if one of its ligands is their like. Any other bond to one counts as another species, and so as another step. Whether such a layer would form, or last at a process's temperature, isn't tested here.", "the_layer_alone_in_rev-vdW-DF2": {"copies_by_their_bonds": {"C to 3 Rh (×2)": 3}}, "known_errors": ["Against 9 binding energies of H, O and small molecules on Ru, Rh and Ir, derived from measurements, the mean absolute error was 0.33 eV (29% of the mean size) in rev-vdW-DF2, 0.49 (43%) in r²SCAN+rVV10, 0.33 (29%) in optB88-vdW and 0.29 (25%) in RPBE. In rev-vdW-DF2, all of them were too strong. RPBE's error is mostly that of NH₃ and two alkanes, which it binds too weakly or not at all. In rev-vdW-DF2, 7 differences between them of over 0.2 eV (0.61 on average) were 25% off, and 100% had the right sign. So rev-vdW-DF2 missed our pass mark (0.2 eV and 25%, with differences under 50% off and 85% right in sign). Trends between faces are barely tested. No measured case had a halogen, a precursor or a large ligand, or was on Mo or a compound.", "No measured case had B, Si, P, a bare cluster or a C–C scission, and the error in an energy of formation grows with each atom.", "That check is of clean faces. Among spectators only two values were checked, water's binding among O on Ru and CO's barrier to burning among O on Rh (with 0.44 of a layer, against the measured 0.5), and the mean absolute error was 0.18 eV (20% of the mean size) in rev-vdW-DF2, 0.33 (37%) in r²SCAN+rVV10, 0.18 (21%) in optB88-vdW and 0.27 (30%) in RPBE. These are too few for a pass.", "A lower arrangement may exist. A fragment that is no step's reactant has seldom had such a start.", "Of 161 random states and tops on covered faces, a search twice as long from another seed found one lower by over 0.1 eV for 29 (18%), by 1.12 eV at most, and only a higher one for 25. It found one for 1 of the 2 that had none.", "In 14 random cases with no spin in the narrower cells, VASP's r²SCAN+rVV10 gave the saddles' heights over their two ends within 0.008 eV of this program's on average (1.0% of their mean size), and 0.04 eV at worst."], "search": "The learned potential PET-MAD relaxed 72 starts, and then 32 changes to the lowest. Some were set aside, as it bonded to a spectator (10 starts); a spectator broke up (1 start). Another learned potential relaxed the lowest again. DFT relaxed 4 of the proposed structures.", "reaction": "2 CH4(g) → C2* + 4 H2(g)", "its_energy_eV": {"covered": {"rev-vdW-DF2": 3.8, "r²SCAN+rVV10": 4.02, "optB88-vdW": 3.89, "RPBE": 4.46, "range": "0.66 eV, 16% of their mean size (0.22 eV without RPBE)", "signs": "agree"}, "clean": {"rev-vdW-DF2": 3.52, "r²SCAN+rVV10": 3.7, "optB88-vdW": 3.63, "RPBE": 4.17}}, "rise_from_the_clean_face_eV": {"rev-vdW-DF2": 0.28, "r²SCAN+rVV10": 0.32, "optB88-vdW": 0.26, "RPBE": 0.29, "range": "0.06 eV, 21% of their mean size (0.06 eV without RPBE)", "signs": "agree"}, "in_rev-vdW-DF2": {"bonded": "C to 3 Rh (×2)", "bonded_on_the_clean_face": "C to 3 Rh (×2)", "bonds_to_the_slab_Å": {"C1–Rh(s)": [1.99, 2.08, 2.1], "C2–Rh(s)": [1.99, 2.11, 2.14]}, "own_bonds_Å": {"C1–C2": 1.37}, "bader_charge_e": -0.68, "bader_charges_e": {"C1": -0.35, "C2": -0.34}, "work_function_eV": {"the_layer_alone": 4.79, "with_it": 4.9}, "wavenumbers_cm-1": "302 340 363 427 453 1240", "to_the_nearest_spectators_Å": ["C2–C(l) 4.18", "C2–C(l) 4.23", "C1–C(l) 4.27"], "structure_Å": "C1 0.00 0.00 1.24; C2 0.00 -1.37 1.28; Rh(s) -1.45 -0.71 -0.10; Rh(s) 1.42 -0.63 -0.13; Rh(s) -0.01 1.60 0.05; Rh(s) 0.05 -2.95 0.07; C(l) 4.10 -2.19 1.12; C(l) -2.70 -4.62 1.11; C(l) -2.84 3.18 1.46"}, "run_times": ["a search for a fragment's layers with the learned potential PET-MAD (97 atoms): 1,938 s on 16 vCPUs (AMD EPYC).", "anneals by molecular dynamics, and relaxations with a learned potential, and not DFT (73 atoms): 109 s on one shared H100.", "relaxations with a learned potential, and not DFT, 2 runs (73 to 75 atoms): 1 s each on one shared H100.", "rev-vdW-DF2 relaxation of a slab in our DFT code, 8 runs (73 to 75 atoms): 52 to 99 s each on 16 vCPUs (AMD EPYC, Intel Xeon).", "rev-vdW-DF2 single point on a slab in our DFT code, with a search for lower electronic states, 4 runs (73 to 75 atoms): 65 to 428 s each on 16 vCPUs (AMD EPYC, Intel Xeon).", "a search for a fragment's poses with the learned potential PET-MAD (66 atoms): 65 s on 16 vCPUs (AMD EPYC).", "a search for a fragment's poses among spectators with the learned potential PET-MAD (75 atoms): 334 s on 16 vCPUs (Intel Xeon).", "r²SCAN+rVV10 single point on a slab in our DFT code, with a search for lower electronic states, 2 runs (73 to 75 atoms): 150 to 200 s each on 16 vCPUs (AMD EPYC, Intel Xeon).", "optB88-vdW single point on a slab in our DFT code, with a search for lower electronic states, 2 runs (73 to 75 atoms): 125 to 165 s each on 16 vCPUs (Intel Xeon).", "RPBE single point on a slab in our DFT code, with a search for lower electronic states, 2 runs (73 to 75 atoms): 62 to 113 s each on 16 vCPUs (Intel Xeon).", "rev-vdW-DF2 force constants of an adsorbate by finite differences in our DFT code (75 atoms): 237 s on 16 vCPUs (Intel Xeon)."]}